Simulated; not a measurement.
{"formula": "Y3Mg2Sb3O14", "space_group": "R-3m", "property": "spin–orbit splittings at the band edges", "method": {"name": "r²SCAN with spin–orbit coupling", "program": "dft", "known_error": "In our tests on 11 semiconductors with no atom heavier than tellurium, r²SCAN's split-off energies were typically 5% under the measured ones (in Carrier and Wei, arXiv:cond-mat/0403409), while its gaps are usually too narrow, and its spin splittings have had only one test against measurement (Sakano et al., arXiv:1205.3005)."}, "notes": ["The bands, and so the gap, were made self-consistent with spin–orbit coupling, with no atom moved.", "The crystal has an inversion, which with time reversal keeps every level twofold, so no band's spins are split.", "Coordinates of k are in the reciprocal axes of the conventional cell.", "The remaining notes are on the crystal's structure and ground state.", "The gap in r²SCAN is typically 20 to 30% too narrow, by our tests."], "values": {"r²SCAN_gap_without_the_coupling_eV": 3.87, "r²SCAN_gap_with_the_coupling_eV": 3.88, "valence_top_at": "near k = (0.17, 0, 1.33)", "conduction_bottom_at": "Γ", "valence_spin_splitting_meV": 0, "valence_spin_splitting_coefficient_α_eV_Å": 0, "conduction_spin_splitting_meV": 0, "conduction_spin_splitting_coefficient_α_eV_Å": 0}, "structure": {"cell": {"a": 7.315, "c": 17.252}, "sites": [["Y", "9d", 0.5, 0, 0.5], ["Mg", "3a", 0, 0, 0], ["Mg", "3b", 0, 0, 0.5], ["Sb", "9e", 0.5, 0, 0], ["O", "6c", 0, 0, 0.1168], ["O", "18h", 0.136, 0.864, 0.6891], ["O", "18h", 0.146, 0.854, 0.4444]], "relaxed_in": "r²SCAN", "starting_structure": "a guess, made by putting other elements into another crystal's structure, and relaxing or resizing it with learned potentials"}, "ground_state": {"method": "r²SCAN", "program": "dft", "energy_above_hull_meV_per_atom": 0, "magnetic_order": "none"}, "notes_on_the_results": {"notes": ["Without the coupling, neither edge is a threefold level that lies clear of the other bands, so no split-off energy is given."]}, "run_times": {"this_property": ["r²SCAN+SOC single point with band energies (22 atoms, 50 k-points, with a search for the band edges over many further k-points): 19 s on 16 vCPUs (AMD EPYC)."]}}